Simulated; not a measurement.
{"formula": "InAlAs2", "space_group": "I-42d", "property": "electric field gradients and quadrupole couplings", "method": {"name": "r²SCAN+rVV10", "program": "dft", "known_error": "In our tests on 74 crystals, 83 quadrupole couplings of various elements lay typically 10% from the measured ones, and within 25% four times in five, though small ones can be far off."}, "notes": ["The gradients are for atoms at rest. Vzz is the tensor's principal value of largest size. A coupling is the size of eQVzz/h, for the isotope's tabulated quadrupole moment Q (Stone, IAEA, INDC(NDS)-0833, 2021).", "Spin–orbit coupling is left out, which can move the gradients at and beside In. In our tests it moved some heavy elements' by next to nothing, and Bi's in Bi₂Se₃ by over half.", "The remaining notes are on the crystal's structure and ground state.", "The gap in r²SCAN+rVV10 is typically 20 to 30% too narrow, by our tests."], "values": {"sites": {"In": {"Vzz_1e21_V_per_m2": 1.59, "asymmetry": 0.0, "isotope": "115In", "quadrupole_coupling_size_MHz": 29.7, "highest_NQR_line_MHz": 4.94}, "Al": {"Vzz_1e21_V_per_m2": -0.28, "asymmetry": 0.0, "isotope": "27Al", "quadrupole_coupling_size_MHz": 1.0, "highest_NQR_line_MHz": 0.3}, "As": {"Vzz_1e21_V_per_m2": -4.69, "asymmetry": 0.71, "Vzz_axis": "at 32° to its shortest bond (to Al)", "isotope": "75As", "quadrupole_coupling_size_MHz": 35.3, "highest_NQR_line_MHz": 19.1}}}, "structure": {"cell": {"a": 5.871, "c": 11.689}, "sites": [["In", "4a", 0, 0, 0], ["Al", "4b", 0, 0, 0.5], ["As", "8d", 0.2761, 0.25, 0.125]], "relaxed_in": "r²SCAN+rVV10", "starting_structure": "a calculated one from the Alexandria database"}, "ground_state": {"method": "r²SCAN+rVV10", "program": "dft", "energy_above_hull_meV_per_atom": 0, "magnetic_order": "none"}, "notes_on_the_results": {"notes": ["By Löwdin's projections, As's p orbital along the axis of Vzz holds 1.30 electrons, and the two across it 1.27 each on average. These counts move charge from anions to cations, so they compare only between sites with like neighbours, and to about 0.03 electron. In our tests an imbalance of under 0.2 electron followed the gradient poorly.", "The remaining notes are on the crystal's structure and ground state.", "An estimate puts this formula's other structure higher. It rests on a stored DFT result in the DFT code's r²SCAN, shifted by a fit to the scale of the DFT code's r²SCAN+rVV10. Only the shift depends on a structure that a learned potential relaxed."]}, "run_times": {"this_property": ["r²SCAN+rVV10 single point with electric field gradients (8 atoms, 200 k-points): 20 s on 4 vCPUs (Intel Xeon).", "r²SCAN+rVV10 single point (8 atoms, 200 k-points): 17 s on 4 vCPUs (AMD EPYC).", "Together these used 2.5 vCPU-minutes."]}}